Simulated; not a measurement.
{"formula": "Ag5As", "space_group": "Cmmm", "property": "Bader charges", "method": {"name": "r²SCAN, with Bader's analysis of the density", "program": "our DFT code", "known_error": "In our tests on over 100 crystals, our DFT code's and VASP's mean charges of an element differed by 0.01 e in the median, and by about 0.3 e at most, in perchlorates, where our DFT code's match a calculation with all the electrons."}, "notes": ["Sites are numbered by element in the order of the structure's list, and are given only where an element's atoms differ by 0.05 e or more.", "A Bader charge is not an oxidation state: in a salt it's usually smaller, and in an alloy it also counts how the atoms share the space.", "Our own script averages the atoms' charges, and gives any maximum of the density on a bond between two like atoms of a non-metal or metalloid to those atoms.", "Electrons between the atoms, as in an electride, count as an atom's unless the density has a maximum there."], "structure": {"cell": {"a": 4.086, "b": 12.604, "c": 4.088}, "sites": [["Ag", "2a", 0, 0, 0], ["Ag", "4i", 0, 0.3315, 0], ["Ag", "4j", 0, 0.1675, 0.5], ["As", "2c", 0.5, 0, 0.5]], "relaxed_in": "r²SCAN", "starting_structure": "a calculated one from the Alexandria database"}, "values": {"mean_charges_e": {"Ag": 0.07, "As": -0.34}, "charges_of_unlike_sites_e": {"Ag1": 0.12, "Ag2": 0.05, "Ag3": 0.06}, "mean_basin_volumes_Å3": {"Ag": 17.1, "As": 19.8}}, "ground_state": {"method": "r²SCAN", "program": "our DFT code", "energy_above_hull_meV_per_atom": 62, "magnetic_order": "none"}, "run_times": {"this_property": ["Our DFT code, r²SCAN single point with Bader charges (6 atoms, 768 k-points): 25 s on 16 vCPUs (Intel Xeon)."]}}